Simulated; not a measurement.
{"formula": "PtVTe4", "space_group": "P2/m", "property": "magnetic ground state among collinear orders", "method": {"name": "r²SCAN+rVV10", "program": "dft", "known_error": "On metals of V to Ni other than oxides and halides in our tests, it told rightly whether a magnet has a net moment or is an antiferromagnet in 82 of 96, made strong magnets' net moments 14% too large on average, and gave moments to 13 of 22 that have no magnetic order. Its competing phases and elements may have used any of our builds. Put on one zero, their energies agreed within 0.13 meV per atom in nine of ten, but about one magnetic run in fifty ended in another state."}, "notes": ["The moments are spins alone, and a site's is that within a sphere whose radius is about 0.4 of its atom's shortest bond.", "A label such as Te1 counts that element's sites, in the structure's order.", "The values with spin–orbit coupling rest on a further run, with no atom moved and the spins started along c. All the others leave it out.", "Plain r²SCAN's moments in the antiferromagnetic metals that we tested were about right where the measured ones are large, but 1 to 2 μB too high where those are about 2 μB or less. Plain r²SCAN also gives moments, small or large, to many metals that have no magnetic order."], "caution": "Some of these results are doubtful; see the notes after them.", "values": {"magnetic_order": "antiferromagnetic", "kind_of_order_is_decided_in_this_method": true, "net_moment_μB_per_formula_unit": 0.0, "site_moments_μB": {"V": [1.9, -1.9], "Te1": [0.11, -0.11], "Te2": [0.04, -0.04]}, "with_spin_orbit": {"sizes_of_spin_moments_μB": {"V": 1.92}}, "without_it_on_the_same_k_points": {"sizes_of_spin_moments_μB": {"V": 1.9}}, "list_of_orders": [{"order": "the ground state's order (spins opposed in none of the V–V pairs at 3.88 Å, all at 5.84 Å and all at 6.89 Å)", "energy_meV_per_magnetic_atom": -17.7}, {"order": "spins opposed in none of the V–V pairs at 3.88 Å, all at 5.84 Å and none at 6.89 Å", "energy_meV_per_magnetic_atom": -4.8}, {"order": "parallel spins", "energy_meV_per_magnetic_atom": 0}, {"order": "spins opposed in none of the V–V pairs at 3.88 Å, none at 5.84 Å and all at 6.89 Å", "energy_meV_per_magnetic_atom": 3.0}, {"order": "spins opposed in all of the V–V pairs at 3.88 Å, none at 5.84 Å and all at 6.89 Å", "energy_meV_per_magnetic_atom": 25}]}, "structure": {"cell": {"a": 5.763, "b": 3.868, "c": 6.973, "beta": 90.75}, "sites": [["Pt", "1a", 0, 0, 0], ["V", "1f", 0, 0.5, 0.5], ["Te", "2m", 0.2628, 0, 0.3272], ["Te", "2n", 0.249, 0.5, 0.8355]], "relaxed_in": "r²SCAN+rVV10", "starting_structure": "a calculated one from the Alexandria database"}, "ground_state": {"method": "r²SCAN+rVV10", "program": "dft", "energy_above_hull_meV_per_atom": 84}, "notes_on_the_results": {"notes": ["By their coarse meshes of k-points, the list's energies can be several meV off.", "Spins are parallel out to 3.87 Å, and opposed in all of the V–V pairs at 5.76 Å and in all at 6.94 Å. The spins form alternating (1 0 −1) layers, 4.5 Å apart.", "This is the lowest state found from nine collinear starts. The list's distances and energies, per V, are from rougher runs with fewer k-points, on the structure relaxed from parallel spins. With the two compared states relaxed and with the full k-points, this state lies 19.9 meV per V below parallel spins. The list leaves out further states, from +26 up."]}}